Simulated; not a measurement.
{"molecule": "ZrCpMe", "what": "How (cyclopentadienyl)(methyl)zirconium ionises, takes up an electron and breaks into ions, in the gas", "formula": "C6H8Zr", "ligands": {"Cp": "cyclopentadienyl", "Me": "methyl"}, "about": "Each species is calculated as one molecule in vacuum, in its lowest form found. Molecules are chosen to fill series, and some have never been made.", "series": ["The ions of MCpMe, in the gas", "The ions of ZrMeX, in the gas", "The ions of ZrCpX, in the gas", "The ions of ZrCpₙMe, in the gas", "The ions of ZrCp₂₋ₙMeₙ, in the gas", "The ions of ZrCpMeₙ, in the gas", "Ions by the loss of Cp from MCpMe, in the gas", "Ions by the loss of X from ZrMeX, in the gas", "Ions by the loss of Cp from ZrCpX, in the gas", "Ions by the loss of Cp from ZrCpMeₙ, in the gas", "Ions by the loss of Me from MCpMe, in the gas", "Ions by the loss of Me from ZrMeX, in the gas", "Ions by the loss of X from ZrCpX, in the gas", "Ions by the loss of Me from ZrCpₙMe, in the gas", "Ions by the loss of Me from ZrCpMeₙ, in the gas"], "method": {"program": "PySCF 2.15.1, with density fitting. Our own code converges most of its orbitals, by direct minimisation, moves the atoms, and does some of its sums in a faster order.", "structures": "Relaxed in ωB97X-D3(BJ) and def2-TZVP (def2-SVP on C and H past 12 atoms), with core potentials beyond Kr, and with diffuse s and p functions for an anion. Differences of its forces gave the harmonic vibrations. Hirshfeld's charges and spins rest on spherical, spin-restricted Hartree–Fock atoms in their ground configurations, with fractional fillings.", "search": "A neutral's shapes, conformers and spins were searched with the learned potential OrbMol-v2, and then with DFT. Each ion was relaxed in its likely spins, first in def2-SVP, from the neutral's structure, from forms that the potential proposed and, with up to 8 atoms, from stretched and bent ones. It's the lowest form that any start reached, even if its bonds changed. Other isomers weren't searched for, and may lie lower.", "energies": "Differences of single points on those structures, with all electrons and scalar relativity (X2C), in x2c-TZVPPall with diffuse s, p and d functions (on H, x2c-TZVPall with a diffuse s). Each electronic state is the lowest found in ωB97X-D3(BJ), and the other methods start from it. Open shells are unrestricted, and so is a singlet where that was found to lower it. The main method is ωB97M-V, whose VV10 term is added after convergence, and B2GP-PLYP is a double hybrid. Each species has the spin that is lowest in ωB97M-V, unless all three other functionals put another lower. PBE0, and r²SCAN more so, tend to spread a hole or an extra electron too widely, which makes such ions too stable. An anion counts only if it holds its electron, in ωB97M-V and at its own structure, since the energy of one that doesn't depends on the basis.", "CCSD(T)": "On BHandHLYP's determinant of the same state, in x2c-QZVPPall with diffuse s to f functions (on H, x2c-TZVPPall with diffuse s and p). The empty orbitals are cut to the natural ones with fillings over about 10⁻⁴, and MP2 adds the rest. The valence is correlated, with the outer core of groups 1 to 12 and the filled d shell of groups 13 and 14. It isn't extrapolated to a complete basis.", "shared_terms": "Every method's value includes the same spin–orbit shift, from two-component X2C with Boettger's screening, in a split-valence basis, with 30% exact and 70% non-collinear Slater exchange, whose spin part is scaled where a transition metal's spin would otherwise change. In tests that scaling itself lowered a state by up to 0.14 eV (2% of an ionisation energy), and which states had it isn't recorded. The shift can also miss much of a degenerate level's lowering, which matters most in small radicals of heavy metals. Adiabatic values and thresholds are for 0 K, with the same unscaled zero-point energies. Vertical ones have none. An affinity is positive where the anion lies below the neutral.", "neutrals_whose_search_was_refined_in_PBE0-D3(BJ)_in_dft": ["ZrMe", "Cp", "CH3"]}, "checks_against_measurements": ["On 24 measured vertical ionisation energies of transition metals' compounds (d⁰ and d¹⁰ halides and oxides, metallocenes and two carbonyls), ωB97M-V is off by a mean of 0.22 eV (2.3%), which passes the limit of 5% that was set beforehand, as do its trends. It had no case like this one, so this counts as unchecked.", "On 23 measured adiabatic ionisation energies of transition metals' compounds (small oxides, carbonyls, Cp compounds and three monofluorides), ωB97M-V is off by a mean of 0.22 eV (2.9%), which passes the limit of 5% that was set beforehand, as do its trends. It had no case like this one, so this counts as unchecked.", "On 36 measured adiabatic electron affinities of transition metals' compounds (mostly oxides and carbonyls, with only two halides), ωB97M-V is off by a mean of 0.20 eV (9.8%), which passes the limit of 12% that was set beforehand, as do its trends. It had no case like this one, so this counts as unchecked.", "On 14 measured vertical detachment energies (two thirds of them of metal halides' closed-shell anions), ωB97M-V is off by a mean of 0.13 eV (2.7%), but that is too few to judge. It gave no value for 1 more. Its mean signed error is -2.0%, and its largest is 0.22 eV. Its differences between related molecules are 17% off, and 5 of the 5 that are clearly not zero have the right sign. The other methods' mean errors are PBE0-D3(BJ) 11.1% on 14, r²SCAN-D4 15.0% on 14, B2GP-PLYP-D3(BJ) 5.4% on 14, CCSD(T) 1.2% on 14.", "On 16 measured thresholds of dissociative ionisation (of halomethanes, three hydrides and three carbonyls), ωB97M-V is off by a mean of 0.25 eV (2.1%), which passes the limit of 3% that was set beforehand, as do its trends. It had no case like this one, so this counts as unchecked.", "Vertical affinities and the other thresholds have no check of their own."], "check_of_the_search": "120 of these molecules, of up to 25 atoms, were drawn at random and calculated again from other starts, with twice the search. Of 63 main-group ones, 59 kept their ionisation energies and adiabatic affinity within 0.05 eV (about 0.5% of an ionisation energy), and in 1 a value changed by over 0.2 eV or only one search found the ion. Of 57 with a transition metal, 54 kept their ionisation energies and adiabatic affinity within 0.05 eV (about 0.5% of an ionisation energy), and in none a value changed by over 0.2 eV or only one search found the ion.", "check_in_a_second_code": "Psi4 1.11 repeated ωB97M-V's single points for 56 small molecules drawn at random, from its own first guess and with no search for the electronic state. Of 99 adiabatic ionisation energies and affinities, 88 agree within 0.02 eV (about 0.2% of an ionisation energy, or 1% of an affinity), and 9 differ by over 0.1 eV. In 8 of those Psi4's total energies are the higher, as they would be if it stopped in a higher state. The median difference is 0.3 meV. ", "doubts": ["Some of these results are doubtful; see the notes after them."], "ionisation": {"vertical_ionisation_energy": {"eV": {"ωB97M-V": 5.8, "PBE0-D3(BJ)": 5.92, "r²SCAN-D4": 6.02, "B2GP-PLYP-D3(BJ)": 5.93, "CCSD(T)": 6.03}, "agreement": "They agree on its sign, and span 0.23 eV (4% of ωB97M-V's).", "of_which_eV": {"spin–orbit": 0.0}}, "adiabatic_ionisation_energy": {"eV": {"ωB97M-V": 5.72, "PBE0-D3(BJ)": 5.74, "r²SCAN-D4": 5.77, "B2GP-PLYP-D3(BJ)": 5.76, "CCSD(T)": 5.83}, "agreement": "They agree on its sign, and span 0.11 eV (2% of ωB97M-V's).", "of_which_eV": {"zero-point": 0.05, "spin–orbit": 0.0}}, "the_ion's_relaxation_from_the_neutral's_structure_in_ωB97M-V_eV": -0.15, "the_orbital_that_is_emptied_in_ωB97M-V": {"percent_on": {"Zr 4d": 49, "Zr 5s": 44, "C 2p": 5}, "rms_radius_Å": 1.9, "without_that_electron_it_is_a": "doublet"}}, "attachment": {"vertical_electron_affinity": {"eV": {"ωB97M-V": 0.29, "PBE0-D3(BJ)": 0.48, "r²SCAN-D4": 0.53, "B2GP-PLYP-D3(BJ)": 0.34, "CCSD(T)": 0.42}, "agreement": "They agree on its sign, and span 0.24 eV (83% of ωB97M-V's).", "of_which_eV": {"spin–orbit": 0.0}}, "adiabatic_electron_affinity": {"eV": {"ωB97M-V": 0.38, "PBE0-D3(BJ)": 0.54, "r²SCAN-D4": 0.59, "B2GP-PLYP-D3(BJ)": 0.41, "CCSD(T)": 0.5}, "agreement": "They agree on its sign, and span 0.21 eV (55% of ωB97M-V's).", "of_which_eV": {"zero-point": 0.07, "spin–orbit": 0.0}}, "anion's_vertical_detachment_energy": {"eV": {"ωB97M-V": 0.38, "PBE0-D3(BJ)": 0.56, "r²SCAN-D4": 0.61, "B2GP-PLYP-D3(BJ)": 0.42, "CCSD(T)": 0.51}, "agreement": "They agree on its sign, and span 0.23 eV (61% of ωB97M-V's).", "of_which_eV": {"spin–orbit": 0.0}}, "the_ion's_relaxation_from_the_neutral's_structure_in_ωB97M-V_eV": -0.03, "the_extra_electron's_orbital_in_the_relaxed_anion_in_ωB97M-V": {"percent_on": {"Zr 4d": 83, "C 2p": 12}, "rms_radius_Å": 1.8, "without_that_electron_it_is_a": "triplet"}}, "breaking": {"a_threshold_is": "The least energy that an electron has to bring, for two parts at rest in their lowest forms. An ion can appear later than that, since no barrier or rate of breaking is calculated, and attachment happens only at the molecule's resonances, which aren't calculated either. A negative threshold means that the step gives out energy. To break a bond into neutrals or an ion pair, an electron usually has to excite the molecule first, which can take several eV more than the energy given. Only the breaks that are listed were calculated, and another, such as one within a ligand or the loss of H2 or HX, may need less.", "breaks": [{"parts": [{"species": "ZrMe", "name": "methylzirconium", "spins": {"ZrMe": "doublet", "ZrMe⁺": "triplet", "ZrMe⁻": "triplet"}, "in_ωB97M-V_eV": {"adiabatic ionisation energy": 6.2, "adiabatic electron affinity": 0.62}}, {"species": "Cp", "name": "cyclopentadienyl radical", "spins": {"Cp": "doublet", "Cp⁺": "triplet", "Cp⁻": "singlet"}, "in_ωB97M-V_eV": {"adiabatic ionisation energy": 8.32, "adiabatic electron affinity": 1.78}}], "thresholds": [{"bond dissociation energy at 0 K": "ZrCpMe → ZrMe + Cp", "eV": {"ωB97M-V": 4.49, "PBE0-D3(BJ)": 4.62, "r²SCAN-D4": 4.47, "B2GP-PLYP-D3(BJ)": 4.75, "CCSD(T)": 4.61}, "agreement": "They agree on its sign, and span 0.28 eV (6% of ωB97M-V's).", "of_which_eV": {"zero-point": -0.16, "spin–orbit": -0.04}}, {"dissociative ionisation": "e⁻ + ZrCpMe → ZrMe⁺ + Cp + 2 e⁻", "eV": {"ωB97M-V": 10.69, "PBE0-D3(BJ)": 10.7, "r²SCAN-D4": 10.61, "B2GP-PLYP-D3(BJ)": 10.84, "CCSD(T)": 10.89}, "agreement": "They agree on its sign, and span 0.28 eV (3% of ωB97M-V's).", "of_which_eV": {"zero-point": -0.16, "spin–orbit": -0.01}, "dissociation_energy_of_ZrCpMe⁺_into_these_in_ωB97M-V_eV": 4.98}, {"dissociative ionisation": "e⁻ + ZrCpMe → ZrMe + Cp⁺ + 2 e⁻", "eV": {"ωB97M-V": 12.81, "PBE0-D3(BJ)": 12.86, "r²SCAN-D4": 12.67, "B2GP-PLYP-D3(BJ)": 12.93, "CCSD(T)": 13.01}, "agreement": "They agree on its sign, and span 0.34 eV (3% of ωB97M-V's).", "of_which_eV": {"zero-point": -0.08, "spin–orbit": -0.04}, "dissociation_energy_of_ZrCpMe⁺_into_these_in_ωB97M-V_eV": 7.09}, {"dissociative attachment": "e⁻ + ZrCpMe → ZrMe⁻ + Cp", "eV": {"ωB97M-V": 3.87, "PBE0-D3(BJ)": 3.92, "r²SCAN-D4": 3.78, "B2GP-PLYP-D3(BJ)": 4.15, "CCSD(T)": 3.92}, "agreement": "They agree on its sign, and span 0.37 eV (10% of ωB97M-V's).", "of_which_eV": {"zero-point": -0.17, "spin–orbit": 0.0}, "dissociation_energy_of_ZrCpMe⁻_into_these_in_ωB97M-V_eV": 4.25}, {"dissociative attachment": "e⁻ + ZrCpMe → ZrMe + Cp⁻", "eV": {"ωB97M-V": 2.71, "PBE0-D3(BJ)": 2.89, "r²SCAN-D4": 2.78, "B2GP-PLYP-D3(BJ)": 2.91, "CCSD(T)": 2.8}, "agreement": "They agree on its sign, and span 0.20 eV (7% of ωB97M-V's).", "of_which_eV": {"zero-point": -0.15, "spin–orbit": -0.04}, "dissociation_energy_of_ZrCpMe⁻_into_these_in_ωB97M-V_eV": 3.09}, {"ion pair": "e⁻ + ZrCpMe → ZrMe⁺ + Cp⁻ + e⁻", "eV": {"ωB97M-V": 8.91, "PBE0-D3(BJ)": 8.97, "r²SCAN-D4": 8.92, "B2GP-PLYP-D3(BJ)": 9.0, "CCSD(T)": 9.08}, "agreement": "They agree on its sign, and span 0.17 eV (2% of ωB97M-V's).", "of_which_eV": {"zero-point": -0.16, "spin–orbit": -0.01}}]}, {"parts": [{"species": "ZrCp", "name": "(cyclopentadienyl)zirconium", "spins": {"ZrCp": "quartet", "ZrCp⁺": "triplet", "ZrCp⁻": "triplet"}, "in_ωB97M-V_eV": {"adiabatic ionisation energy": 5.34, "adiabatic electron affinity": 0.64}}, {"species": "CH3", "name": "methyl radical", "spins": {"CH3": "doublet", "CH3⁺": "singlet", "CH3⁻": "singlet"}, "in_ωB97M-V_eV": {"adiabatic ionisation energy": 9.74, "adiabatic electron affinity": 0.05}}], "thresholds": [{"bond dissociation energy at 0 K": "ZrCpMe → ZrCp + CH3", "eV": {"ωB97M-V": 3.11, "PBE0-D3(BJ)": 2.92, "r²SCAN-D4": 2.83, "B2GP-PLYP-D3(BJ)": 3.16, "CCSD(T)": 3.15}, "agreement": "They agree on its sign, and span 0.33 eV (11% of ωB97M-V's).", "of_which_eV": {"zero-point": -0.1, "spin–orbit": 0.0}}, {"dissociative ionisation": "e⁻ + ZrCpMe → ZrCp⁺ + CH3 + 2 e⁻", "eV": {"ωB97M-V": 8.45, "PBE0-D3(BJ)": 8.4, "r²SCAN-D4": 8.33, "B2GP-PLYP-D3(BJ)": 8.48, "CCSD(T)": 8.59}, "agreement": "They agree on its sign, and span 0.26 eV (3% of ωB97M-V's).", "of_which_eV": {"zero-point": -0.08, "spin–orbit": 0.0}, "dissociation_energy_of_ZrCpMe⁺_into_these_in_ωB97M-V_eV": 2.74}, {"dissociative ionisation": "e⁻ + ZrCpMe → ZrCp + CH3⁺ + 2 e⁻", "eV": {"ωB97M-V": 12.84, "PBE0-D3(BJ)": 12.91, "r²SCAN-D4": 12.98, "B2GP-PLYP-D3(BJ)": 12.93, "CCSD(T)": 12.96}, "agreement": "They agree on its sign, and span 0.14 eV (1% of ωB97M-V's).", "of_which_eV": {"zero-point": -0.06, "spin–orbit": 0.0}, "dissociation_energy_of_ZrCpMe⁺_into_these_in_ωB97M-V_eV": 7.13}, {"dissociative attachment": "e⁻ + ZrCpMe → ZrCp⁻ + CH3", "eV": {"ωB97M-V": 2.46, "PBE0-D3(BJ)": 2.31, "r²SCAN-D4": 2.18, "B2GP-PLYP-D3(BJ)": 2.48, "CCSD(T)": 2.27}, "agreement": "They agree on its sign, and span 0.30 eV (12% of ωB97M-V's).", "of_which_eV": {"zero-point": -0.12, "spin–orbit": 0.0}, "dissociation_energy_of_ZrCpMe⁻_into_these_in_ωB97M-V_eV": 2.85}, {"dissociative attachment": "e⁻ + ZrCpMe → ZrCp + CH3⁻", "eV": {"ωB97M-V": 3.05, "PBE0-D3(BJ)": 2.99, "r²SCAN-D4": 2.96, "B2GP-PLYP-D3(BJ)": 3.2, "CCSD(T)": 3.1}, "agreement": "They agree on its sign, and span 0.24 eV (8% of ωB97M-V's).", "of_which_eV": {"zero-point": -0.13, "spin–orbit": 0.0}, "dissociation_energy_of_ZrCpMe⁻_into_these_in_ωB97M-V_eV": 3.44}, {"ion pair": "e⁻ + ZrCpMe → ZrCp⁺ + CH3⁻ + e⁻", "eV": {"ωB97M-V": 8.4, "PBE0-D3(BJ)": 8.47, "r²SCAN-D4": 8.46, "B2GP-PLYP-D3(BJ)": 8.53, "CCSD(T)": 8.54}, "agreement": "They agree on its sign, and span 0.14 eV (2% of ωB97M-V's).", "of_which_eV": {"zero-point": -0.11, "spin–orbit": 0.0}}]}], "notes": ["In ωB97M-V the lowest dissociative ionisation here is e⁻ + ZrCpMe → ZrCp⁺ + CH3 + 2 e⁻, at 8.45 eV. It's the lowest in the other methods too.", "In ωB97M-V the lowest dissociative attachment here is e⁻ + ZrCpMe → ZrCp⁻ + CH3, at 2.46 eV. It's the lowest in the other methods too."]}, "structures": [{"species": "ZrCpMe", "spin": "triplet", "⟨S²⟩_in_ωB97M-V": 2.0, "spins_relaxed": ["singlet", "triplet"], "electronic_energies_of_other_low_spins_over_this_one_eV": {"singlet": {"ωB97M-V": 0.1, "PBE0-D3(BJ)": 0.15, "r²SCAN-D4": 0.15, "B2GP-PLYP-D3(BJ)": 0.13, "note": "This is a mixture of spins (⟨S²⟩ is 1.00 in ωB97M-V), so the pure singlet's gap may differ much. It's probably about twice as large."}}, "starts_relaxed": {"by the learned potential": 50, "by DFT": 4}, "in_ωB97X-D3(BJ)": {"parts": [{"part": "Zr", "count": 1, "Hirshfeld_charge_e": 0.4, "Hirshfeld_spin": 1.73}, {"part": "Cp", "count": 1, "distances_Å": {"Zr–C": [2.43, 2.432, 2.509, 2.512, 2.561]}, "Hirshfeld_charge_e": -0.11, "Hirshfeld_spin": 0.23}, {"part": "Me", "count": 1, "distances_Å": {"Zr–C": 2.272}, "Hirshfeld_charge_e": -0.28, "Hirshfeld_spin": 0.04}], "angles_degrees": {"C–Zr–Cp": [170]}, "zero_point_energy_eV": 3.184, "atoms_Å": "Zr 0.000 0.000 0.000; C -2.268 -0.872 0.107; C -2.453 0.518 -0.145; C -2.012 1.233 0.993; C -1.546 0.303 1.952; C -1.703 -1.005 1.413; H -2.566 -1.688 -0.552; H -2.879 0.955 -1.048; H -2.013 2.318 1.105; H -1.155 0.547 2.941; H -1.493 -1.942 1.930; C 2.034 -0.440 -0.912; H 2.220 -1.512 -1.111; H 2.167 0.086 -1.879; H 2.857 -0.095 -0.255"}}, {"species": "ZrCpMe⁺", "spin": "doublet", "⟨S²⟩_in_ωB97M-V": 0.75, "spins_relaxed": ["doublet", "quartet"], "starts_relaxed": {"by the learned potential": 36, "by DFT": 6}, "in_ωB97X-D3(BJ)": {"parts": [{"part": "Zr", "count": 1, "Hirshfeld_charge_e": 0.85, "Hirshfeld_spin": 0.88}, {"part": "Cp", "count": 1, "distances_Å": {"Zr–C": [2.385, 2.404, 2.41, 2.453, 2.458]}, "Hirshfeld_charge_e": 0.22, "Hirshfeld_spin": 0.1}, {"part": "Me", "count": 1, "distances_Å": {"Zr–C": 2.153}, "Hirshfeld_charge_e": -0.08, "Hirshfeld_spin": 0.01}], "angles_degrees": {"C–Zr–Cp": [111]}, "zero_point_energy_eV": 3.238, "atoms_Å": "Zr 0.000 0.000 0.000; C 1.147 -0.501 -2.115; C 0.949 0.899 -2.075; C -0.450 1.153 -2.061; C -1.117 -0.105 -2.105; C -0.126 -1.131 -2.124; H 2.112 -1.014 -2.128; H 1.735 1.658 -2.053; H -0.925 2.135 -2.062; H -2.194 -0.256 -2.152; H -0.311 -2.205 -2.182; C -2.027 -0.239 0.686; H -1.838 -0.044 1.772; H -2.864 0.398 0.367; H -2.337 -1.298 0.594"}}, {"species": "ZrCpMe⁻", "spin": "quartet", "⟨S²⟩_in_ωB97M-V": 3.75, "spins_relaxed": ["doublet", "quartet"], "electronic_energies_of_other_low_spins_over_this_one_eV": {"doublet": {"ωB97M-V": -0.14, "PBE0-D3(BJ)": 0.12, "r²SCAN-D4": 0.08, "B2GP-PLYP-D3(BJ)": 0.05}}, "starts_relaxed": {"by the learned potential": 36, "by DFT": 6}, "in_ωB97X-D3(BJ)": {"parts": [{"part": "Zr", "count": 1, "Hirshfeld_charge_e": 0.01, "Hirshfeld_spin": 2.31}, {"part": "Cp", "count": 1, "distances_Å": {"Zr–C": [2.436, 2.437, 2.482, 2.482, 2.516]}, "Hirshfeld_charge_e": -0.58, "Hirshfeld_spin": 0.59}, {"part": "Me", "count": 1, "distances_Å": {"Zr–C": 2.347}, "Hirshfeld_charge_e": -0.43, "Hirshfeld_spin": 0.09}], "angles_degrees": {"C–Zr–Cp": [162]}, "zero_point_energy_eV": 3.118, "atoms_Å": "Zr 0.000 0.000 0.000; C -2.223 -0.994 0.057; C -2.444 0.399 -0.173; C -2.029 1.109 0.992; C -1.541 0.163 1.939; C -1.665 -1.141 1.366; H -2.475 -1.805 -0.629; H -2.881 0.839 -1.069; H -2.075 2.189 1.133; H -1.167 0.391 2.938; H -1.415 -2.084 1.857; C 2.055 -0.611 -0.955; H 2.126 -1.694 -1.188; H 2.239 -0.064 -1.904; H 2.904 -0.370 -0.280"}}], "notes_on_the_results": {"doubts": ["The methods disagree on the spin of ZrCpMe⁻: the doublet is lower in ωB97M-V, by up to 0.14 eV. The relaxed ZrCpMe⁻ is taken as the quartet in every method.", "The methods disagree on the spin of ZrMe: the quartet is lower in PBE0-D3(BJ) and r²SCAN-D4, by up to 0.15 eV. The relaxed ZrMe is taken as the doublet in every method.", "In the reference determinant of CCSD(T), ZrMe is a mixture of spins (⟨S²⟩ is 1.03, against 0.75 for a pure doublet), which makes CCSD(T) and B2GP-PLYP-D3(BJ) less sure.", "In the reference determinant of B2GP-PLYP-D3(BJ), ZrMe⁻ is a mixture of spins (⟨S²⟩ is 2.21, against 2.00 for a pure triplet), which makes B2GP-PLYP-D3(BJ) less sure.", "The doublet of ZrCp lies too close to its quartet to be sure of its spin.", "In ωB97M-V, ZrCp⁻ is a mixture of spins (⟨S²⟩ is 2.20, against 2.00 for a pure triplet), and no energy is corrected for that."]}, "run_times": ["search over shapes, conformers and spins, with the learned potential OrbMol-v2, 2 runs (11 to 15 atoms): 45 to 88 s each on 4 vCPUs (AMD EPYC).", "ωB97X-D3(BJ) relaxations of a neutral species, with its vibrations, and its single points in four functionals and with spin–orbit coupling, and its ions at that structure, its Hartree–Fock orbitals and its dipole in small fields, in PySCF, 2 runs (11 to 15 atoms): 787 to 1,387 s each on 8 vCPUs (AMD EPYC, Intel Xeon).", "CCSD(T) in a quadruple-zeta basis, in PySCF, 12 runs (11 to 15 atoms): 1,392 to 8,421 s each on 16 vCPUs (AMD EPYC, Intel Xeon).", "search over the ions' shapes, conformers and spins, with the learned potential OrbMol-v2, 5 runs (4 to 15 atoms): 21 to 65 s each on 4 vCPUs (AMD EPYC, Intel Xeon).", "ωB97X-D3(BJ) relaxations of a cation, with its vibrations, and its single points in four functionals and with spin–orbit coupling, in PySCF, 2 runs (11 to 15 atoms): 864 to 1,090 s each on 8 vCPUs (AMD EPYC).", "ωB97X-D3(BJ) relaxations of an anion, with its vibrations, and its single points in four functionals and with spin–orbit coupling, in PySCF, 2 runs (11 to 15 atoms): 1,472 to 2,088 s each on 8 vCPUs (AMD EPYC).", "ωB97X-D3(BJ) relaxations of a neutral species, with its vibrations, and its single points in four functionals and with spin–orbit coupling, and its ions at that structure, its Hartree–Fock orbitals and its dipole in small fields, in PySCF, 3 runs (4 to 10 atoms): 35 to 519 s each on 4 vCPUs (AMD EPYC).", "CCSD(T) in a quadruple-zeta basis, in PySCF, 6 runs (4 to 5 atoms): 9 to 247 s each on 4 vCPUs (AMD EPYC, Intel Xeon).", "ωB97X-D3(BJ) relaxations of a cation, with its vibrations, and its single points in four functionals and with spin–orbit coupling, in PySCF, 3 runs (4 to 10 atoms): 17 to 537 s each on 4 vCPUs (AMD EPYC).", "ωB97X-D3(BJ) relaxations of an anion, with its vibrations, and its single points in four functionals and with spin–orbit coupling, in PySCF, 3 runs (4 to 10 atoms): 29 to 565 s each on 4 vCPUs (AMD EPYC).", "CCSD(T) in a quadruple-zeta basis, in PySCF, 3 runs (10 atoms): 145 to 487 s each on 8 vCPUs (AMD EPYC, Intel Xeon)."]}